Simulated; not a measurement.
{"formula": "Sc3Hf2Sb3", "space_group": "P6_3/mcm", "property": "optical response and colour of a metal", "method": {"name": "r²SCAN", "program": "dft", "known_error": "In our tests on 21 metals, its reflectance near 633 nm missed the measured one by 4 percentage points in the median, but by 19 to 28 in copper, TiN and AuAl₂, and in an earlier test by 38 in VN."}, "notes": ["The spectrum is that of independent particles, without local fields or spin–orbit coupling. The free electrons' damping isn't calculated, but taken as 0.1 eV. The transitions between bands are smeared by 0.1 eV, and their lifetimes, which would smooth peaks and dips, are left out.", "A reflectance is a flat surface's at normal incidence, and the colour is that of its mirror reflection in daylight. They and ε are means over polarisations. The film is free-standing and has that mean ε, and the sunlight is AM1.5G. The sphere is far smaller than the wavelength, and a value for a range is a mean over photon energy.", "The lowest plasmon is taken as the first energy at which ε₁ rises through zero with an ε₂ under 2, or under 5 if that zero is sharp. The strongest peak of energy loss can lie far higher. Over 8 eV ε₁ often grazes zero, so the plasmon can be many eV wide, and another zero could have counted. Its energy hasn't been tested against measurement."], "structure": {"cell": {"a": 8.462, "c": 5.786}, "sites": [["Sc", "6g", 0.255, 0, 0.25], ["Hf", "4d", "1/3", "2/3", 0], ["Sb", "6g", 0.6162, 0, 0.25]], "relaxed_in": "r²SCAN", "starting_structure": "a calculated one from the Alexandria database"}, "values": {"unscreened_plasma_energy_of_free_electrons_eV": 3.26, "least_unscreened_plasma_energy_over_polarisations_eV": 2.71, "polarisation_of_plasmon_and_onset": "along c", "lowest_plasmon_eV": 16.65, "interband_onset_eV": null, "reflectance_percent": {"450 nm": 40, "550 nm": 42, "633 nm": 42, "650 nm": 43}, "permittivity_at_633_nm": {"ε1": 2.4, "ε2": 12}, "interband_ε2": {"0.5 eV": 35, "0.75 eV": 29, "1 eV": 32, "1.25 eV": 29, "1.5 eV": 17, "2 eV": 12, "3 eV": 11, "5 eV": 11}, "colour_CIELAB": {"L*": 71, "a*": 0, "b*": 2, "C*": 2}, "sunlight_absorbed_by_an_opaque_piece_percent": 49, "daylight_through_a_10_nm_film_percent": 35, "width_of_hyperbolic_range_eV": 0.0, "absorption_of_a_small_sphere_in_water_um2_per_um3": {"400 to 700 nm": 17, "700 to 1350 nm": 7.0}, "mean_interband_ε2_from_800_to_2500_nm": 28}, "ground_state": {"method": "r²SCAN", "program": "dft", "energy_above_hull_meV_per_atom": 42, "magnetic_order": "none"}, "notes_on_the_results": {"notes": ["The free electrons' plasma energy is 3.26 eV (2.7 across c and 4.2 along c). The plasmon is given for light polarised along c, where the crystal conducts best. That polarisation's ε₁ first rises through zero at 0.95 eV, but with an ε₂ of 21 that is too damped to count as a plasmon. The lowest zero that is sharp, or has little loss, is the plasmon at 16.65 eV.", "Up to 8 eV, the mean ε₂ of the transitions between bands has a local peak of 12 at 5.6 eV. For light polarised along c, the ε₂ of the transitions between bands is already over 1 at 0.3 eV, the lowest energy that is looked at, so no onset is given. A clear window, in which it stays under 1 just above the plasmon, is looked for only where the plasmon lies under 5 eV.", "The absorption of a small sphere of it in water has no strong, clear peak between 0.5 and 5 eV, but rises to 42 μm² per μm³ by 5 eV. The sphere's plasmon needs ε₁ near −3.5 and a small ε₂.", "From 4.44 eV to 5.68 eV, ε₁ is negative for one polarisation and positive for another, and that is the widest of several such stretches. But to count as hyperbolic it has to be larger in size than ε₂ in both, and no such range is 0.05 eV wide. Within that stretch it comes nearest at 4.68 eV, where ε is 4.3 + 10i across c and −3.4 + 11i along c."]}, "run_times": {"this_property": ["r²SCAN single point with independent-particle optics (16 atoms, 200 k-points, 282 bands, k·p interpolation between the k-points): 3.5 min on 4 vCPUs (Intel Xeon)."]}}